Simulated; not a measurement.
{"material": "amorphous Si₅₃Ge₄₇ oxide", "family": "silicate glasses and oxynitrides", "design": {"base": "Si", "second": "Ge", "second_percent": 47, "third": null, "third_percent": 0, "fourth": null, "fourth_percent": 0, "nitrogen": 0}, "nominal_atomic_percent": {"Ge": 15.67, "O": 66.67, "Si": 17.67}, "method": "One cell of this glass, which learned potentials quenched from the melt and DFT then relaxed. One cell's values scatter about the glass's. Springs kept the hot anions from pairing. So fast a quench leaves more disorder than a real glass has, and the composition may really crystallise or unmix. VASP then calculated the cells in r²SCAN+rVV10 at one k-point, without spin. A cell counts as relaxed if no force is over 0.15 eV/Å. A learned potential proposes how the ions follow a strain or a field, and directions in which it slides are pinned. That can leave one cell's modulus a fifth too high. The moduli are Voigt's averages, an upper bound. Neighbours are counted within 1.32 times the cation's usual distance to its three nearest anions, and their means are over the cations. The mean bond length averages each kind of bond's median. The formation energy is from the elements' crystals and molecules, whose runs had their own cutoff and k-meshes, with no correction. The electrons' responses are plain r²SCAN's. The spectrum is of independent electrons on a finer mesh, with the empty bands raised by HSE06's shift. Tauc's line is fitted where α is 30,000 to 200,000 per cm, and no gap is given where it ends well below the cells' lowest transitions. The index is at 633 nm, from ε∞ in a finite field, with that spectrum's dispersion.", "check_against_measurements": {"summary": "Against measurements on dense films and bulk glasses of oxides and oxynitrides, this method's mean error, and its root-mean-square error in a change, were: density 1% low and 5% (45 cases); Young's modulus 18% low and 21% (29 cases); index 1% high and 3% (34 cases); dielectric constant κ 3% low and 37% (76 cases); Tauc gap 13% low and 23% (31 cases, and 1 with no value). Over amorphous materials of all sorts, they were 1% high and 2% for 50 bond lengths, and 1% high and 13% for 53 coordination numbers. No formation energy or thermal conductivity was compared.", "properties": {"density": {"bar": "met", "least_change_taken_as_resolved": "12%"}, "Young's modulus": {"bar": "missed, with an error in a change of 21% (23% among films), against a bar of 11% and 64% for predicting no change", "least_change_taken_as_resolved": "26%"}, "refractive index": {"bar": "missed, with an error in a change of 4.1% among films, against a bar of 3.5% and 19% for predicting no change", "least_change_taken_as_resolved": "7%"}, "dielectric constant κ": {"bar": "missed, with an error in a change of 37% (45% among films), against a bar of 15% and 90% for predicting no change", "least_change_taken_as_resolved": "57%"}, "Tauc gap": {"bar": "missed, with an error in a change of 23%, against a bar of 9% and 39% for predicting no change", "least_change_taken_as_resolved": "26%"}, "mean bond length": {"bar": "missed, with an error in a change of 2.7% among films, against a bar of 2% and 22% for predicting no change", "least_change_taken_as_resolved": "4%"}, "mean coordination number": {"bar": "missed, with an error in a change of 13% (15% among films), against a bar of 10% and 69% for predicting no change", "least_change_taken_as_resolved": "17%"}}}, "atoms_in_the_cell": {"Ge": 16, "O": 68, "Si": 18}, "density_g_per_cm3": 2.927, "youngs_modulus_gpa": 56.847, "mean_coordination": 4.029, "mean_bond_length_angstrom": 1.677, "formation_energy_ev_per_atom": -2.377, "bulk_modulus_gpa": 34.47, "shear_modulus_gpa": 23.2, "failures": [], "structure_from_the_learned_potential": {"cubic_cell_side_angstrom": 11.67, "positions_angstrom": {"Ge": [[6.719, 3.039, 6.398], [9.236, 2.728, 1.628], [10.977, 3.035, 6.632], [5.203, 1.064, 1.434], [6.124, 6.925, 3.487], [6.122, 0.551, 4.498], [5.401, 3.458, 11.233], [8.995, 1.483, 8.321], [0.231, 6.538, 2.472], [2.731, 3.085, 9.379], [7.928, 7.792, 8.48], [8.731, 10.234, 3.786], [9.91, 5.39, 8.795], [4.431, 4.93, 7.801], [4.589, 9.68, 3.556], [0.187, 11.092, 4.057]], "O": [[8.613, 3.622, 0.28], [5.941, 4.461, 7.079], [2.878, 8.171, 8.549], [8.651, 1.101, 1.657], [10.127, 3.319, 5.138], [6.281, 10.645, 9.923], [7.972, 2.638, 7.523], [9.124, 5.798, 4.72], [6.41, 11.443, 1.207], [3.09, 8.919, 3.859], [0.401, 7.408, 0.974], [8.362, 11.575, 8.551], [4.661, 0.709, 11.334], [6.695, 2.834, 10.204], [2.043, 1.499, 9.301], [1.834, 2.593, 1.937], [10.143, 11.225, 3.959], [9.246, 2.151, 9.913], [8.44, 9.187, 9.352], [4.311, 0.238, 8.783], [4.892, 6.704, 2.318], [10.486, 1.547, 7.427], [7.686, 6.848, 2.805], [7.473, 3.739, 5.004], [4.598, 5.854, 9.284], [7.127, 8.158, 6.933], [8.521, 4.669, 9.541], [2.497, 1.708, 4.328], [3.72, 3.449, 10.76], [6.901, 6.944, 9.567], [3.825, 9.948, 10.398], [9.325, 6.858, 8.047], [5.981, 6.404, 5.164], [10.958, 2.511, 1.632], [5.922, 1.548, 5.939], [5.925, 8.63, 4.334], [3.704, 3.366, 7.956], [0.677, 4.015, 11.661], [0.989, 2.79, 6.257], [3.613, 0.607, 2.126], [1.11, 0.112, 2.741], [6.001, 1.493, 3.097], [11.097, 5.744, 10.022], [3.393, 6.026, 6.914], [4.968, 9.266, 1.896], [8.492, 11.072, 11.244], [4.733, 11.086, 4.511], [10.714, 4.473, 7.567], [7.499, 11.105, 4.685], [4.542, 8.333, 6.55], [10.296, 7.089, 2.766], [1.447, 4.241, 9.214], [0.38, 4.812, 2.447], [0.579, 0.295, 5.495], [2.917, 7.847, 1.001], [5.487, 2.787, 1.134], [5.953, 5.127, 11.389], [8.873, 8.572, 4.415], [8.894, 3.86, 2.896], [0.514, 9.393, 4.261], [2.721, 0.821, 6.815], [5.188, 7.564, 11.424], [8.475, 10.144, 2.059], [1.328, 6.976, 3.748], [1.961, 8.056, 6.067], [1.879, 6.233, 10.855], [1.982, 10.637, 8.651], [1.483, 8.84, 10.644]], "Si": [[9.041, 7.09, 3.732], [8.006, 11.391, 1.1], [7.881, 10.645, 9.8], [2.289, 1.267, 2.765], [0.833, 5.066, 10.451], [5.661, 6.37, 10.405], [5.932, 7.886, 5.913], [1.715, 1.432, 5.716], [8.929, 4.175, 4.474], [1.717, 8.354, 4.494], [2.545, 9.41, 9.555], [8.245, 3.331, 10.41], [1.668, 7.606, 0.003], [0.56, 3.492, 1.508], [4.501, 7.859, 1.178], [2.756, 0.374, 8.356], [4.81, 11.257, 10.204], [3.155, 7.626, 7.065]]}}, "structure_relaxed_by_dft": {"cubic_cell_side_angstrom": 11.606, "positions_angstrom": {"Ge": [[6.709, 3.022, 6.399], [9.173, 2.727, 1.613], [10.968, 3.03, 6.583], [5.185, 1.054, 1.455], [6.057, 6.859, 3.481], [6.05, 0.558, 4.533], [5.359, 3.412, 11.156], [9.024, 1.478, 8.295], [0.212, 6.481, 2.449], [2.712, 3.066, 9.275], [7.887, 7.77, 8.427], [8.657, 10.168, 3.818], [9.856, 5.371, 8.722], [4.424, 4.907, 7.738], [4.538, 9.656, 3.535], [0.16, 11.036, 4.049]], "O": [[8.5, 3.62, 0.288], [5.984, 4.46, 7.103], [2.843, 8.09, 8.521], [8.588, 1.102, 1.711], [10.104, 3.259, 5.086], [6.266, 10.584, 9.868], [8.025, 2.631, 7.459], [9.058, 5.749, 4.756], [6.38, 11.355, 1.26], [3.045, 8.883, 3.846], [0.349, 7.364, 0.953], [8.358, 11.518, 8.519], [4.674, 0.72, 11.276], [6.652, 2.788, 10.11], [2.003, 1.489, 9.192], [1.841, 2.538, 1.859], [10.048, 11.191, 4.02], [9.24, 2.167, 9.885], [8.42, 9.134, 9.334], [4.303, 0.257, 8.732], [4.822, 6.651, 2.309], [10.53, 1.548, 7.427], [7.626, 6.785, 2.812], [7.434, 3.663, 4.96], [4.539, 5.831, 9.224], [7.083, 8.161, 6.893], [8.461, 4.658, 9.467], [2.511, 1.713, 4.258], [3.674, 3.415, 10.682], [6.845, 6.925, 9.502], [3.804, 9.898, 10.333], [9.283, 6.842, 7.978], [5.917, 6.367, 5.17], [10.89, 2.489, 1.553], [5.868, 1.539, 5.99], [5.875, 8.587, 4.304], [3.722, 3.322, 7.868], [0.714, 3.958, 11.524], [1.055, 2.818, 6.215], [3.596, 0.524, 2.106], [1.08, 0.094, 2.716], [5.92, 1.506, 3.13], [11.037, 5.723, 9.959], [3.379, 5.984, 6.836], [4.93, 9.22, 1.883], [8.465, 11.032, 11.211], [4.661, 11.027, 4.551], [10.669, 4.489, 7.475], [7.418, 11.034, 4.709], [4.496, 8.312, 6.531], [10.213, 7.007, 2.77], [1.46, 4.259, 9.084], [0.412, 4.761, 2.385], [0.59, 0.332, 5.46], [2.862, 7.827, 1.014], [5.452, 2.78, 1.142], [5.923, 5.08, 11.304], [8.806, 8.506, 4.441], [8.882, 3.879, 2.872], [0.463, 9.332, 4.237], [2.765, 0.813, 6.731], [5.122, 7.514, 11.357], [8.45, 10.067, 2.084], [1.309, 6.918, 3.723], [1.912, 8.011, 6.046], [1.882, 6.215, 10.789], [1.986, 10.566, 8.553], [1.448, 8.82, 10.585]], "Si": [[8.97, 7.028, 3.752], [7.977, 11.318, 1.134], [7.868, 10.593, 9.767], [2.276, 1.227, 2.715], [0.85, 5.051, 10.35], [5.614, 6.333, 10.339], [5.884, 7.868, 5.884], [1.75, 1.45, 5.659], [8.892, 4.134, 4.46], [1.675, 8.301, 4.472], [2.523, 9.356, 9.492], [8.189, 3.322, 10.343], [1.628, 7.583, 0.004], [0.574, 3.447, 1.438], [4.447, 7.817, 1.178], [2.757, 0.368, 8.271], [4.799, 11.2, 10.145], [3.117, 7.578, 7.025]]}}, "run_times": ["melt and quench on the learned potential PET-MAD-S 1.6 (with VASP's single points, to correct its pressure), 6 runs (102 atoms): 4,072 to 15,612 s each on 4 vCPUs (AMD EPYC, Intel Xeon).", "r²SCAN+rVV10 relaxation in VASP, 6 runs (102 atoms): 857 to 1,751 s each on 16 vCPUs (AMD EPYC, Intel Xeon).", "r²SCAN response to a field in VASP, 4 runs (102 atoms): 2,394 to 3,246 s each on 16 vCPUs (AMD EPYC, Intel Xeon).", "r²SCAN+rVV10 force constants in VASP, 4 runs (102 atoms): 1,439 to 2,217 s each on 16 vCPUs (AMD EPYC, Intel Xeon).", "r²SCAN+rVV10 elastic constants in VASP, 6 runs (102 atoms): 2,041 to 5,028 s each on 16 vCPUs (AMD EPYC, Intel Xeon).", "HSE06 levels in VASP, 4 runs (102 atoms): 283 to 403 s each on 16 vCPUs (AMD EPYC).", "r²SCAN optical spectrum in VASP, 4 runs (102 atoms): 934 to 1,272 s each on 16 vCPUs (AMD EPYC).", "r²SCAN response to a field in VASP (again, by damped steps, as the Born charges had missed their sum rule) (102 atoms): 5,332 s on 16 vCPUs (AMD EPYC)."]}